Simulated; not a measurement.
{"formula": "RbPuO(PO4)", "space_group": "C2/c", "property": "effective masses", "method": {"name": "r²SCAN without spin–orbit coupling or phonons, as the bare bands' conductivity masses, averaged over each edge's carriers at 300 K", "program": "The DFT code and BoltzTraP2 26.3.1"}, "notes": ["A carrier's mass is the harmonic mean over directions.", "The distance to the next band is the least at one k-point, among the states within 0.1 eV of the edge.", "A density-of-states mass is that of one band with both spins which would hold as many carriers.", "The moments are held in their order, which a real crystal may have lost at 300 K. Another order, even of nearly the same energy, can halve or double a heavy mass.", "Values are capped at 50 mₑ. A heavier mass is only rough, and the interpolation's noise can make it far too light.", "In reality an actinide's 5f bands are much changed by spin–orbit coupling and by correlation, which are left out, so the figures for any edge that is made of them are only a rough guide.", "Coordinates of k are in the reciprocal axes of the conventional cell.", "The remaining notes are on the crystal's structure and ground state.", "A partly filled 5f shell has several states in r²SCAN, and a calculation can end in one that is up to 0.1 eV per atom above the lowest, with another gap and another ranking of the magnetic orders.", "r²SCAN puts the filled 5f levels of plutonium too high and the empty ones too low, so the real gap may be much wider than r²SCAN's, as it was by 1.5 to 2 eV in our tests of three dioxides.", "With spin–orbit coupling a gap in r²SCAN is usually too narrow, so it needn't be nearer the real one than the gap without.", "r²SCAN can choose the wrong magnetic order, or give one to a crystal that really has none."], "caution": "Some of these results are doubtful; see the notes after them.", "structure": {"cell": {"a": 7.323, "b": 9.769, "c": 7.886, "beta": 115.72}, "sites": [["Rb", "4e", 0, 0.3393, 0.25], ["Pu", "4a", 0, 0, 0], ["P", "4e", 0, 0.6899, 0.25], ["O", "4e", 0, 0.0647, 0.25], ["O", "8f", 0.0763, 0.218, 0.6333], ["O", "8f", 0.174, 0.4034, 0.8824]], "relaxed_in": "r²SCAN", "starting_structure": "a calculated one from the Alexandria database"}, "values": {"electron_mass_mₑ": 4.1, "electron_masses_by_direction_mₑ": {"along c": 1.4, "along b": "over 50", "normal to the bc plane": "over 50"}, "electron_density_of_states_mass_mₑ": 8.6, "effective_density_of_conduction_states_at_300_K_per_cm3": 6.4e+20, "conduction_bottom_at": "Γ", "distance_to_the_next_conduction_band_of_its_spin_eV": 0.16, "distance_to_the_conduction_bottom_of_the_other_spin_eV": 1.39, "hole_mass_mₑ": 6.8, "hole_masses_by_direction_mₑ": {"along c": 2.3, "along b": "over 50", "normal to the bc plane": "over 50"}, "hole_density_of_states_mass_mₑ": 10, "effective_density_of_valence_states_at_300_K_per_cm3": 8.1e+20, "valence_top_at": "Γ", "distance_to_the_next_valence_band_of_its_spin_eV": 0.17, "distance_to_the_valence_top_of_the_other_spin_eV": 1.47}, "ground_state": {"method": "r²SCAN", "program": "dft", "energy_above_hull_meV_per_atom": 67, "magnetic_order": "ferromagnetic", "kind_of_order_is_decided_in_this_method": false}, "notes_on_the_results": {"notes": ["Electrons, whose edge lies at Γ: 1.38 mₑ along c, 200 along b and 310 normal to the bc plane, with a harmonic mean of 4.11. Their density-of-states mass, that of one band with both spins which would hold as many carriers as all their valleys do, is 8.62 mₑ. At the edge's own wavevector, the next band of its spin lies 0.29 eV higher. Among the states within 0.1 eV of the edge, that vertical distance falls to about 0.16 eV. The other spin's edge lies about 1.39 eV higher.", "Holes, whose edge lies at Γ: 2.26 mₑ along c, 730 along b and 1300 normal to the bc plane, with a harmonic mean of 6.76. Their density-of-states mass, that of one band with both spins which would hold as many carriers as all their valleys do, is 10.1 mₑ. At the edge's own wavevector, the next band of its spin lies 0.24 eV lower. Among the states within 0.1 eV of the edge, that vertical distance falls to about 0.17 eV. The other spin's edge lies about 1.47 eV lower.", "HSE06 puts the conduction bottom near k = (0.28, 0, 0), so the electrons' masses may differ from these.", "HSE06 puts the valence top at zone-boundary point k = (0, 1, 0), so the holes' masses may differ from these.", "The gap of these bands, 0.94 eV, is well under HSE06's, 2.67, so their edges may be other states than the real ones, or have other shapes.", "The remaining notes are on the crystal's structure and ground state.", "The ground state's moments on plutonium are the spins alone, without the orbital moments that spin–orbit coupling brings. The real moments on plutonium, and their order, may be quite different, or they may vanish.", "The magnetic order is undecided, since the lowest states are too close to rank with confidence."], "on_the_method": {"known_error": "We have no test on magnets or on bands as narrow as its electrons' and holes', whose masses depend strongly on the functional, and whose real carriers often hop as small polarons."}}, "run_times": {"this_property": ["r²SCAN single point with band energies, 5 runs (16 atoms, 180 k-points, spin-polarised): from 24 s (bands at 1 k-point) to 87 s (bands at 320 k-points) on 16 vCPUs, summing to 3.8 min.", "BoltzTraP2, band interpolation and Boltzmann transport (16 atoms, 8 bands, 331 irreducible k-points): 6 s on 4 vCPUs (AMD EPYC).", "Together these used 62 vCPU-minutes."]}}